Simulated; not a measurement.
{"material": "amorphous SiO₂/largely crystalline HfO₂ with an oxide layer of 50% Po and 50% Ta", "family": "dipole layers between amorphous silica and largely crystalline hafnia", "design": {"dopant": "Po", "codopant": "Ta", "share": 50}, "added_cations_1e14_per_cm2": {"Po": 3.63, "Ta": 3.63}, "method": "Learned potentials made this structure. NEP89 quenched the two films, and PET-MAD relaxed them, and then, with every mass set to 25 u, melted the middle of the stack at 5000 K, held it at 3200 K for 4.5 ps, cooled it to 1400 K in 9 ps and then to 100 K, and relaxed it. r²SCAN at 500 eV (PAW, Γ point, dipole correction) then relaxed it for up to 12 steps, towards 0.12 eV/Å. Atoms tagged 0 stayed where the potentials put them, and those tagged 2 moved as one body. The undoped stacks' and crystalline oxides' values were calculated beforehand in the DFT code, with the same PAW files. A threshold shift is the vacuum step of a blank, which is the same stack with a layer of HfO₂, less this stack's.", "check_against_measurements": "This method missed its check: for six elements, differences between mean shifts were 0.32 V off, where 0.25 was allowed and predicting no change gives 0.44. That supports a large change's direction, and not its size. The other quantities are unchecked. No measured shift was compared for Po.", "limits": "There is no silicon channel, gate metal or fixed charge, and the layer was put at the interface by hand. The potentials have no explicit long-range electrostatics. PET-MAD's energies favour large dipoles more than r²SCAN's do, so it probably exaggerates differences between layers. The slab's free faces can set its gap. The melt's height is fixed by an assumed volume for each oxide, which the added thickness mostly repeats.", "note": "This is one small glass. Its step scatters from glass to glass by 0.6 to 1.2 V, depending on the layer, so only the mean of many is a prediction. A state's shares are as the DFT code divides it among the atoms, and another division would give other shares.", "zero_of_the_shifts": "The blank only adds HfO₂ to HfO₂, which should shift nothing, yet its vacuum step lies 0.26 ± 0.05 V from that of the stack with no layer, for an unknown cause. So the zero of these shifts is unsure by about that much, and those from the blank were mostly more negative than the measured ones.", "threshold_shift_of_all_cells_V": {"mean": -0.796, "standard_error": 0.076, "cells": 125, "mean_from_the_stack_with_no_layer": -0.512}, "r2SCAN": {"vacuum_step_hafnia_less_silica_eV": -1.661, "slab_gap_eV": 3.462, "highest_filled_state_shares": {"Si": 0.01, "O": 0.96, "Hf": 0.01, "Ta": 0.01, "Po": 0.0}, "lowest_empty_state_shares": {"Si": 0.01, "O": 0.45, "Hf": 0.02, "Ta": 0.09, "Po": 0.44}, "threshold_shift_V": 0.153, "largest_force_left_eV_per_angstrom": 0.178, "dopants": {"Po": {"effective_coordination_number": 3.76, "oxygen_bond_angstrom": 2.098, "share_of_its_oxygens_on_Si": 0.14, "share_of_its_oxygens_on_Hf": 0.57}, "Ta": {"effective_coordination_number": 4.64, "oxygen_bond_angstrom": 1.917, "share_of_its_oxygens_on_Si": 0.15, "share_of_its_oxygens_on_Hf": 0.55}}, "Si_O_Si_bridges": 45, "oxygens_on_one_Si": 6, "O_O_bonds": 0}, "structure_from_the_learned_potentials": {"cell_angstrom": [10.5, 10.5, 30.0], "elements": "Si O O O O O O Si O Si O O Si O Si Si O O O O O O O Si O Si Si Si O Si O O Si O Si O O O Si Si O O O O O O Si Si O O O O O O Si Si O O O O O Si Si O O O O Si O Si O Si O Hf Hf O Hf Hf Hf O O Hf Hf O O Hf Hf O Hf O O O O O O O Hf O Hf Hf O O O Hf O O O O O O Hf O O Hf O O O Hf O O O Hf O O O Hf O Hf O O O O O O O Hf Hf O Hf Hf O O O O O O O O Ta Po O Po Ta O O O O O O Po Ta O O Po O O O O O Ta", "tags": "00010101010100010110011010101001110000010110100111100011001011001011111012222121222122121121212221111221221122111111122222211221112121211221211111111111111111111111111111", "positions_angstrom": [[4.192, 7.309, 6.429], [10.113, 2.678, 7.105], [5.676, 0.878, 5.307], [2.586, 7.86, 10.441], [7.445, 2.252, 6.812], [8.016, 3.928, 17.456], [2.158, 2.069, 6.583], [3.498, 1.215, 12.04], [2.629, 6.923, 6.201], [0.803, 2.009, 12.467], [1.363, 6.406, 8.529], [3.385, 10.213, 11.459], [7.486, 5.762, 8.763], [6.693, 7.176, 8.65], [5.198, 10.013, 6.126], [8.156, 0.376, 9.947], [8.448, 8.192, 6.562], [7.596, 5.094, 10.197], [8.227, 7.667, 11.432], [10.499, 6.681, 6.162], [5.989, 3.708, 5.439], [5.873, 3.477, 11.277], [0.028, 8.109, 10.213], [3.377, 1.341, 7.379], [10.013, 8.776, 15.37], [1.363, 6.176, 6.901], [9.042, 8.664, 14.122], [5.959, 2.256, 6.189], [4.995, 1.419, 12.62], [1.162, 3.162, 7.265], [6.44, 9.789, 7.147], [9.31, 5.42, 12.425], [1.256, 7.042, 10.049], [9.116, 10.273, 11.092], [8.837, 1.728, 7.409], [5.156, 6.067, 6.069], [8.263, 9.516, 8.965], [6.666, 4.734, 7.809], [5.213, 7.354, 9.267], [0.403, 5.163, 12.451], [4.788, 8.552, 5.522], [7.496, 2.212, 12.967], [5.094, 5.88, 10.131], [4.737, 2.256, 7.289], [6.826, 0.975, 10.696], [1.644, 3.34, 8.82], [6.424, 5.077, 6.215], [6.335, 2.022, 11.879], [7.795, 9.726, 14.259], [2.485, 3.454, 14.95], [0.785, 3.619, 12.391], [8.926, 6.031, 8.079], [8.643, 1.626, 9.017], [3.774, 10.405, 6.795], [6.184, 5.037, 11.04], [8.094, 6.484, 12.565], [4.245, 7.67, 8.026], [7.83, 5.786, 5.714], [5.029, 8.448, 10.452], [1.404, 4.589, 6.578], [10.046, 8.758, 12.836], [9.492, 8.706, 11.304], [8.938, 6.659, 6.569], [8.978, 0.225, 6.797], [10.101, 1.589, 13.462], [2.813, 1.052, 8.876], [1.061, 5.877, 11.16], [2.077, 2.136, 9.862], [0.853, 1.612, 10.835], [3.674, 8.617, 11.394], [6.628, 5.794, 12.422], [8.029, 9.513, 7.355], [6.012, 4.489, 18.946], [9.646, 1.538, 24.267], [4.398, 9.371, 23.166], [0.899, 7.932, 24.69], [6.147, 1.536, 24.267], [0.927, 3.181, 19.315], [9.646, 6.787, 24.266], [4.412, 9.642, 20.982], [2.648, 8.255, 22.873], [7.896, 9.374, 23.169], [2.647, 6.784, 24.263], [4.408, 6.939, 20.766], [0.894, 5.492, 24.632], [0.897, 4.121, 23.164], [9.554, 5.77, 20.532], [7.892, 5.494, 24.639], [2.69, 0.572, 20.58], [0.929, 9.639, 20.968], [7.898, 2.686, 24.693], [3.674, 8.008, 12.894], [6.147, 3.007, 22.878], [2.686, 9.717, 19.08], [7.898, 7.936, 24.693], [4.396, 7.933, 24.692], [7.895, 4.124, 23.167], [8.824, 0.961, 16.039], [7.77, 8.37, 19.255], [6.184, 0.571, 20.56], [3.124, 6.228, 15.743], [2.647, 3.004, 22.872], [4.395, 2.683, 24.691], [9.944, 9.987, 16.917], [7.892, 0.245, 24.642], [9.635, 0.285, 22.682], [1.03, 0.613, 16.768], [9.757, 4.316, 19.203], [0.899, 2.683, 24.691], [2.642, 0.28, 22.681], [2.648, 5.812, 20.579], [7.885, 6.955, 20.805], [6.108, 7.215, 18.96], [4.408, 3.177, 19.367], [2.713, 1.87, 18.837], [0.274, 5.651, 16.661], [9.647, 1.833, 18.99], [0.897, 9.371, 23.165], [9.646, 8.259, 22.878], [6.142, 0.284, 22.681], [0.894, 0.242, 24.634], [4.397, 4.122, 23.164], [2.643, 5.53, 22.68], [7.904, 9.628, 20.968], [7.953, 1.634, 20.887], [6.147, 6.784, 24.266], [6.141, 5.533, 22.68], [6.111, 5.819, 20.513], [0.959, 1.686, 20.747], [0.71, 6.959, 20.435], [4.397, 0.242, 24.637], [0.776, 8.433, 17.498], [6.148, 8.258, 22.878], [4.404, 1.686, 20.786], [9.634, 5.534, 22.68], [8.017, 3.069, 19.404], [9.675, 0.497, 20.557], [9.646, 3.009, 22.878], [2.647, 1.535, 24.264], [4.471, 8.429, 19.22], [4.396, 5.491, 24.636], [9.136, 3.846, 15.044], [7.849, 4.385, 20.979], [0.916, 4.451, 21.058], [4.44, 4.421, 21.043], [2.229, 1.406, 13.063], [6.699, 2.47, 15.498], [6.253, 5.312, 15.898], [6.167, 3.756, 16.733], [8.752, 5.748, 16.624], [1.356, 3.424, 17.157], [2.584, 1.93, 16.553], [8.564, 2.186, 14.586], [1.014, 5.659, 13.905], [2.675, 4.394, 19.221], [8.909, 6.682, 18.547], [3.278, 2.401, 10.925], [5.605, 8.323, 14.725], [7.893, 8.875, 17.117], [3.611, 8.17, 15.105], [1.207, 8.466, 19.244], [6.15, 9.74, 19.051], [2.711, 7.238, 19.022], [6.478, 9.769, 15.95], [4.374, 3.264, 17.247], [4.514, 8.79, 17.024], [6.251, 2.012, 19.006], [8.319, 7.176, 14.036], [9.682, 9.537, 19.046], [1.692, 5.02, 15.544]]}, "structure_after_r2SCAN": {"cell_angstrom": [10.5, 10.5, 30.0], "elements": "Si O O O O O O Si O Si O O Si O Si Si O O O O O O O Si O Si Si Si O Si O O Si O Si O O O Si Si O O O O O O Si Si O O O O O O Si Si O O O O O Si Si O O O O Si O Si O Si O Hf Hf O Hf Hf Hf O O Hf Hf O O Hf Hf O Hf O O O O O O O Hf O Hf Hf O O O Hf O O O O O O Hf O O Hf O O O Hf O O O Hf O O O Hf O Hf O O O O O O O Hf Hf O Hf Hf O O O O O O O O Ta Po O Po Ta O O O O O O Po Ta O O Po O O O O O Ta", "tags": "00010101010100010110011010101001110000010110100111100011001011001011111012222121222122121121212221111221221122111111122222211221112121211221211111111111111111111111111111", "positions_angstrom": [[4.192, 7.309, 6.429], [10.113, 2.678, 7.105], [5.676, 0.878, 5.307], [2.586, 8.006, 10.38], [7.445, 2.252, 6.812], [8.436, 4.449, 17.176], [2.158, 2.069, 6.583], [3.626, 1.313, 12.007], [2.629, 6.923, 6.201], [0.949, 2.077, 12.416], [1.363, 6.406, 8.529], [3.498, 10.311, 11.441], [7.486, 5.762, 8.763], [6.693, 7.176, 8.65], [5.198, 10.013, 6.126], [8.145, 0.39, 9.935], [8.448, 8.192, 6.562], [7.614, 5.118, 10.202], [8.322, 7.713, 11.352], [10.499, 6.681, 6.162], [5.989, 3.708, 5.439], [5.902, 3.551, 11.319], [0.046, 8.192, 9.994], [3.377, 1.341, 7.379], [10.355, 8.908, 15.119], [1.363, 6.176, 6.901], [9.333, 8.778, 13.904], [5.959, 2.256, 6.189], [5.104, 1.504, 12.645], [1.162, 3.162, 7.265], [6.44, 9.789, 7.147], [9.403, 5.444, 12.335], [1.289, 7.144, 9.97], [9.144, 10.32, 11.056], [8.837, 1.728, 7.409], [5.156, 6.067, 6.069], [8.263, 9.516, 8.965], [6.666, 4.734, 7.809], [5.213, 7.354, 9.267], [0.501, 5.224, 12.34], [4.788, 8.552, 5.522], [7.665, 2.33, 12.858], [5.106, 5.926, 10.19], [4.737, 2.256, 7.289], [6.83, 1.014, 10.692], [1.644, 3.34, 8.82], [6.424, 5.077, 6.215], [6.433, 2.103, 11.866], [8.128, 9.863, 14.005], [2.877, 3.695, 14.621], [0.923, 3.688, 12.28], [8.926, 6.031, 8.079], [8.643, 1.626, 9.017], [3.774, 10.405, 6.795], [6.229, 5.102, 11.078], [8.225, 6.547, 12.498], [4.245, 7.67, 8.026], [7.83, 5.786, 5.714], [5.063, 8.5, 10.405], [1.404, 4.589, 6.578], [10.296, 8.76, 12.595], [9.569, 8.759, 11.14], [8.938, 6.659, 6.569], [8.978, 0.225, 6.797], [10.252, 1.626, 13.366], [2.813, 1.052, 8.876], [1.117, 5.985, 11.074], [2.141, 2.162, 9.843], [0.96, 1.604, 10.828], [3.713, 8.714, 11.313], [6.743, 5.876, 12.432], [8.029, 9.513, 7.355], [6.326, 5.029, 18.508], [10.177, 1.997, 23.887], [4.929, 9.83, 22.786], [1.43, 8.392, 24.31], [6.678, 1.995, 23.887], [1.446, 3.601, 18.991], [10.177, 7.246, 23.886], [4.942, 10.106, 20.608], [3.179, 8.714, 22.493], [8.427, 9.833, 22.789], [3.178, 7.243, 23.883], [4.911, 7.385, 20.426], [1.424, 5.951, 24.252], [1.428, 4.58, 22.784], [10.066, 6.205, 20.166], [8.423, 5.953, 24.259], [3.209, 1.007, 20.214], [1.445, 10.066, 20.567], [8.429, 3.146, 24.313], [3.694, 8.062, 12.802], [6.678, 3.466, 22.498], [3.207, 10.165, 18.698], [8.429, 8.395, 24.314], [4.927, 8.392, 24.312], [8.426, 4.583, 22.787], [9.042, 1.166, 15.866], [8.286, 8.797, 18.919], [6.698, 1.045, 20.181], [3.512, 6.491, 15.374], [3.178, 3.463, 22.492], [4.926, 3.142, 24.312], [10.427, 10.319, 16.504], [8.423, 0.704, 24.262], [10.166, 0.744, 22.302], [1.416, 1.035, 16.165], [10.282, 4.739, 18.838], [1.43, 3.142, 24.311], [3.173, 0.739, 22.301], [3.154, 6.259, 20.208], [8.403, 7.391, 20.465], [6.633, 7.662, 18.646], [4.862, 3.622, 19.002], [3.176, 2.289, 18.497], [0.743, 6.011, 16.438], [10.211, 2.238, 18.617], [1.428, 9.83, 22.785], [10.176, 8.718, 22.498], [6.673, 0.743, 22.302], [1.424, 0.701, 24.254], [4.928, 4.581, 22.785], [3.174, 5.989, 22.3], [8.458, 10.076, 20.59], [8.498, 2.059, 20.507], [6.678, 7.244, 23.886], [6.672, 5.992, 22.3], [6.604, 6.255, 20.154], [1.471, 2.121, 20.428], [1.222, 7.395, 20.033], [4.928, 0.701, 24.257], [1.412, 8.895, 17.068], [6.679, 8.717, 22.498], [4.911, 2.132, 20.413], [10.165, 5.993, 22.301], [8.605, 3.46, 19.022], [10.205, 0.904, 20.181], [10.177, 3.468, 22.498], [3.178, 1.994, 23.884], [4.994, 8.861, 18.882], [4.927, 5.95, 24.256], [9.592, 4.03, 14.816], [8.34, 4.82, 20.555], [1.438, 4.903, 20.69], [4.939, 4.866, 20.673], [2.376, 1.51, 13.051], [7.063, 2.915, 15.356], [6.708, 5.842, 15.606], [6.55, 4.321, 16.493], [9.245, 6.204, 16.348], [1.802, 3.77, 16.823], [3.036, 2.283, 16.185], [8.806, 2.45, 14.445], [1.199, 5.804, 13.714], [3.158, 4.845, 18.844], [9.459, 7.132, 18.217], [3.372, 2.465, 10.871], [5.816, 8.671, 14.372], [8.268, 9.039, 16.764], [3.879, 8.449, 14.866], [1.743, 8.898, 18.843], [6.686, 10.21, 18.674], [3.243, 7.672, 18.656], [6.838, 9.97, 15.677], [4.76, 3.688, 16.882], [4.994, 9.12, 16.755], [6.761, 2.534, 18.669], [8.586, 7.29, 13.927], [10.208, 9.948, 18.615], [2.069, 5.266, 15.278]]}, "run_times": ["melt and quench of 2 cells with the learned potential PET-MAD, 64 runs (170 atoms): 2,126 to 9,686 s each on 4 vCPUs (AMD EPYC, Intel Xeon).", "r²SCAN relaxation, 126 runs (170 atoms): 477 to 2,727 s each on 16 vCPUs (AMD EPYC, Intel Xeon).", "HSE06 single point, 4 runs (170 atoms): 732 to 1,342 s each on 16 vCPUs (AMD EPYC, Intel Xeon)."]}